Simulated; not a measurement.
{"formula": "Sc2Te1.5S1.5", "space_group": "Fddd", "property": "random alloy", "of": {"alloy": "Sc2(Te1-xSx)3", "x": 0.5}, "method": {"name": "r²SCAN+rVV10 on a special quasirandom cell of 80 atoms, at 0 K and without the entropy of mixing; the gap is HSE06's without spin–orbit coupling, self-consistent on one k-point, plus what a dense mesh adds in the end members, and with degenerate band edges averaged", "program": "The DFT code, and icet 4.0 for the arrangement", "known_error": "In our tests on 27 semiconductors to which it gave under 1 eV, HSE06 missed the measured gap by 0.2 eV on average; in 15 alloys, mostly of tetrahedral semiconductors, its bowing was 0.2 eV off on average."}, "notes": ["The distances are means over each shared site's 4 nearest atoms.", "Te is spread evenly over 2 kinds of site, though real atoms may prefer one.", "Coordinates of k are in the reciprocal axes of the conventional cell."], "caution": "Some of these results are doubtful; see the notes after them.", "values": {"band_gap_eV": 0.9, "band_gap_with_spin_orbit_eV": 0.69, "gap_type": null, "valence_top_at": "Γ", "conduction_bottom_at": "zone-boundary point k = (0, 1, 0)", "least_direct_gap_eV": 0.92, "bowing_at_this_x_eV": 1.45, "bowing_with_spin_orbit_eV": 1.59, "end_members_gaps_in_this_structure_eV": {"Sc2Te3": 0.6, "Sc2S3": 1.92}, "mixing_energy_meV_per_atom": 54.4, "interaction_parameter_eV_per_shared_site": 0.363, "formation_energy_eV_per_atom": -1.774, "density_g_per_cm3": 4.33, "volume_Å3_per_atom": 25.24, "volume_above_vegards_law_percent": 0.5, "mean_nearest_neighbour_distances_Å": {"Sc–Te": 2.88, "Sc–S": 2.62}}, "structure": {"origin_choice": 2, "cell": {"a": 7.845, "b": 11.021, "c": 23.355}, "sites": [["Sc", "16g", 0.125, 0.125, 0.0421], ["Sc", "16g", 0.125, 0.125, 0.376], [{"Te": 0.5, "S": 0.5}, "16e", 0.3708, 0.125, 0.125], [{"Te": 0.5, "S": 0.5}, "32h", 0.12, 0.3771, 0.5433]], "relaxed_in": "r²SCAN+rVV10", "starting_structure": "one between the relaxed Sc2Te3 and Sc2S3, both begun in the structure of Sc2Te3, which is a measured one from the Crystallography Open Database"}, "ground_state": {"method": "r²SCAN+rVV10", "program": "dft", "energy_above_hull_meV_per_atom": 54}, "notes_on_the_results": {"notes": ["The valence top is the mean of levels that lie up to 0.21 eV apart in this cell.", "The direct and indirect gaps are too close to tell which is the smaller.", "The gap with spin–orbit coupling is HSE06's, less the 0.21 eV that the coupling takes from r²SCAN+rVV10's gap in this cell.", "The structure is the supercell's average, in Sc2Te3's symmetry, and the atoms lie up to 0.35 Å from its sites. A learned potential took the relaxation's first steps, and DFT finished it.", "The formation energy is relative to hcp Sc (ferromagnetic in r²SCAN+rVV10, unlike the real metal; the moments lower that metal by about 40 meV per Sc atom), orthorhombic S₈ and trigonal Te."]}, "run_times": {"this_property": ["r²SCAN+rVV10 single point, 4 runs (20 atoms): from 9 s (25 k-points, spin-polarised, light settings) to 15 s (96 k-points) on 16 vCPUs (AMD EPYC), summing to 48 s.", "r²SCAN+rVV10 single point, 2 runs (20 atoms, 25 k-points): 12 s (light settings) and 15 s on 4 vCPUs (AMD EPYC).", "r²SCAN+rVV10 relaxation (20 atoms, 32 k-points, 5 steps): 15 s on 16 vCPUs (AMD EPYC).", "r²SCAN+rVV10 single point with band energies, 2 runs (20 atoms, 48 k-points): 13 s (bands at 18 k-points) and 22 s (bands at 63 k-points) on 16 vCPUs.", "r²SCAN+rVV10+SOC single point with band energies (20 atoms, 25 k-points, bands at 9 k-points): 26 s on 16 vCPUs (AMD EPYC).", "r²SCAN+rVV10+SOC single point with density of states (20 atoms, 32 k-points, 256-point k-mesh for the density of states): 72 s on 16 vCPUs (AMD EPYC).", "The learned potential PET-MAD, first guess at the structure, which DFT may not use (20 atoms): 10 s on 4 vCPUs (AMD EPYC).", "r²SCAN+rVV10 single point, 3 runs (20 atoms): from 20 s to 38 s (both of those: 32 k-points) on 4 vCPUs (Intel Xeon), summing to 88 s.", "r²SCAN+rVV10 single point (20 atoms, 96 k-points): 16 s on 16 vCPUs (Intel Xeon).", "r²SCAN+rVV10 relaxation, 2 runs (5 steps): 7 s (20 atoms, 24 k-points) and 3.2 min (80 atoms, 2×2×2 k-mesh) on 16 vCPUs.", "r²SCAN+rVV10 single point with band energies, 3 runs: from 4 s (20 atoms, 24 k-points, bands at 18 k-points) to 16 s (20 atoms, 24 k-points, bands at 53 k-points) on 16 vCPUs, summing to 30 s.", "r²SCAN+rVV10 single point with band energies, 3 runs (20 atoms): from 9 s (4 k-points, bands at 2 k-points) to 22 s (24 k-points, bands at 10 k-points) on 4 vCPUs (Intel Xeon), summing to 47 s.", "The learned potential PET-MAD, relaxations of the shaken end members, with the choice of their supercell (80 atoms): 31 s on 4 vCPUs (AMD EPYC).", "HSE06 single point with band energies, 2 runs (20 atoms, bands at 2 k-points): 35 s (32 k-points) and 39 s (48 k-points) on 32 vCPUs (Intel Xeon).", "HSE06 single point with band energies, 2 runs (20 atoms, 4 k-points, bands at 2 k-points): 13 to 89 s each on 16 vCPUs.", "icet and the learned potential PET-MAD, search for a special quasirandom structure, and its relaxation to start DFT from (80 atoms): 46 s on 4 vCPUs (AMD EPYC).", "r²SCAN+rVV10+SOC single point with band energies, 3 runs (bands at 2 k-points): from 6 s (20 atoms, 4 k-points) to 1.8 min (80 atoms, 1 k-point) on 16 vCPUs, summing to 2.2 min.", "HSE06 single point with unfolded bands (80 atoms, 1 k-point, bands at 2 k-points): 27 min on 16 vCPUs (Intel Xeon).", "Together these used 11 vCPU-hours.", "Of these, the runs added for a random alloy's supercell (methods run: r²SCAN+rVV10, a learned potential, HSE06, r²SCAN+rVV10+SOC) used 11 vCPU-hours.", "A calculation may also rest on runs that weren't added for it.", "Its runs, timed or not, include those on its pure end members."]}}